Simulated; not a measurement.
{"formula": "CaAu4ZnIn2", "space_group": "R-3m", "property": "relaxed structure and formation energy", "method": {"name": "r²SCAN", "program": "dft", "known_error": "On alloys and other crystals with few anions or none in our tests, it missed measured formation enthalpies by 0.05 eV per atom and volumes by 1.5% on average. Its competing phases and elements may have used any of our builds. Put on one zero, their energies agreed within 0.13 meV per atom in nine of ten, but about one magnetic run in fifty ended in another state."}, "notes": ["A learned potential took the relaxation's first steps, and DFT finished it. No distortion of lower symmetry was looked for, except any that an order of spins or orbitals brings, so the crystal may be unstable against one.", "The values with spin–orbit coupling rest on a further run, with no atom moved. All the others leave it out.", "The hull is built from a list of measured and predicted phases of these elements, in the same method. Most of those were relaxed by a learned potential and then loosely by DFT, which in a few left the potential's cell as it was.", "In our tests the cohesive energies of 22 transition metals missed by 0.4 eV per atom on average, and a compound carries its elements' errors in proportion.", "The states at the Fermi level are averaged over about 0.1 eV.", "A label such as Au1 counts that element's sites, in the structure's order.", "The formation energy is relative to fcc Ca, fcc Au, hcp Zn and tetragonal In.", "Our list of phases has no other structure of this formula, so none was compared."], "values": {"formation_energy_eV_per_atom": -0.414, "energy_above_hull_meV_per_atom": 74, "cohesive_energy_eV_per_atom": 3.17, "band_gap_eV": 0.0, "states_at_fermi_level_per_eV_per_atom": 0.3, "unenhanced_sommerfeld_coefficient_mJ_per_K2_per_mol_of_atoms": 0.7, "density_g_per_cm3": 11.38, "volume_Å3_per_atom": 20.48, "magnetic_order": "none", "formation_energy_with_spin_orbit_eV_per_atom": -0.415, "band_gap_with_spin_orbit_eV": 0.0, "states_at_fermi_level_with_spin_orbit_per_eV_per_atom": 0.3, "dimensions_of_bonding": 3, "is_polar": false, "nearest_neighbours_Å": {"Au–In": 2.73, "Au–Zn": 2.76, "Ca–Au": 3.14}, "neighbours": {"Ca": "8 Au (6 at 3.14 and 2 at 3.70 Å) and 6 In at 3.50 Å", "Au1": "3 Zn at 2.76 Å, 4 In (1 at 2.90 and 3 at 3.03 Å), 6 Au (3 at 3.04 and 3 at 3.36 Å) and 1 Ca at 3.70 Å", "Au2": "3 In at 2.73 Å, 1 Zn at 2.77 Å, 3 Ca at 3.14 Å and 3 Au at 3.36 Å", "Zn": "8 Au (6 at 2.76 and 2 at 2.77 Å) [cube]", "In": "7 Au (3 at 2.73, 1 at 2.90 and 3 at 3.03 Å), 3 Zn at 3.44 Å and 3 Ca at 3.50 Å"}, "lowest_mixture_of_other_formulas": [{"formula": "CaAu4Zn2", "space_group": "I4/mmm", "share_of_atoms": 0.36, "formation_energy_eV_per_atom": -0.497, "structure_is_by_analogy": true}, {"formula": "AuIn2", "space_group": "Fm-3m", "share_of_atoms": 0.309, "formation_energy_eV_per_atom": -0.312, "structure_is_from": "the Materials Project"}, {"formula": "Ca4Au10In3", "space_group": "Cmce", "share_of_atoms": 0.25, "formation_energy_eV_per_atom": -0.668, "structure_is_from": "the Materials Project"}, {"formula": "Ca2Au6Zn3", "space_group": "R-3c", "share_of_atoms": 0.081, "formation_energy_eV_per_atom": -0.567, "structure_is_by_analogy": true}], "energy_above_that_mixture_meV_per_atom": 74}, "structure": {"cell": {"a": 4.62, "c": 26.588}, "sites": [["Ca", "3a", 0, 0, 0], ["Au", "6c", 0, 0, 0.1393], ["Au", "6c", 0, 0, 0.3959], ["Zn", "3b", 0, 0, 0.5], ["In", "6c", 0, 0, 0.2482]], "relaxed_in": "r²SCAN", "before_relaxation": {"source": "a calculated one from the Alexandria database", "space_group": "R-3m", "cell": {"a": 4.718, "c": 25.861}, "sites": [["Ca", "3a", 0, 0, 0], ["Au", "6c", 0, 0, 0.1371], ["Au", "6c", 0, 0, 0.393], ["Zn", "3b", 0, 0, 0.5], ["In", "6c", 0, 0, 0.2504]]}}, "notes_on_the_results": {"notes": ["No lower state came from starting with parallel spins."]}, "run_times": {"relaxation_and_ground_state": ["The learned potential PET-MAD, first guess at the structure, which DFT may not use (8 atoms): 11 s on 4 vCPUs (AMD EPYC).", "r²SCAN single point, 5 runs (8 atoms): from 7 s (50 k-points, spin-polarised) to 15 s (242 k-points, spin-polarised, light settings) on 4 vCPUs (AMD EPYC), summing to 58 s.", "r²SCAN relaxation (8 atoms, 256 k-points, 5 steps): 20 s on 4 vCPUs (AMD EPYC).", "r²SCAN relaxation (8 atoms, 578 k-points, 5 steps): 10 s on 16 vCPUs (AMD EPYC).", "r²SCAN single point with band energies (8 atoms, 338 k-points, bands at 154 k-points): 10 s on 16 vCPUs (AMD EPYC).", "r²SCAN single point with density of states (8 atoms, 196 k-points, 1,568-point k-mesh for the density of states): 9 s on 16 vCPUs (AMD EPYC).", "r²SCAN+SOC single point with density of states (8 atoms, 196 k-points, 1,568-point k-mesh for the density of states): 21 s on 16 vCPUs (AMD EPYC).", "Together these used 19 vCPU-minutes."]}}